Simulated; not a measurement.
{"formula": "LiClO4", "space_group": "Pnma", "property": "relaxed structure and ground state", "method": {"name": "LDA", "program": "dft", "in_general": "The crystal is relaxed with density functional theory in a plane-wave PAW code, using LDA, the local density approximation, with spin. DFT starts from a learned potential's guess (PET-MAD or PET-OMat) where that lies near the starting structure, and from the starting structure too where the guess goes far. A few collinear magnetic orders are tried wherever a moment survives, and the relaxation keeps the starting symmetry unless such an order lowers it. All this is at 0 K, for perfectly ordered crystals, without zero-point energy, spin–orbit coupling, a Hubbard U or long-range dispersion forces.", "caveats": ["Its PAW files were made for PBE, and in tests two programs' LDA formation energies typically differed by 0.01 eV per atom, and by 0.02 in oxides."]}, "structure": {"cell": {"a": 8.483, "b": 6.544, "c": 4.715}, "sites": [["Li", "4a", 0, 0, 0], ["Cl", "4c", 0.1823, 0.25, 0.4689], ["O", "4c", 0.131, 0.25, 0.7609], ["O", "4c", 0.3537, 0.25, 0.4546], ["O", "8d", 0.1262, 0.0686, 0.3309]], "relaxed_in": "LDA", "starting_structure": "a measured one from the Crystallography Open Database", "before_relaxation": {"space_group": "Pnma", "cell": {"a": 8.657, "b": 6.913, "c": 4.832}, "sites": [["Li", "4a", 0, 0, 0], ["Cl", "4c", 0.1826, 0.25, 0.4581], ["O", "4c", 0.129, 0.25, 0.7395], ["O", "4c", 0.3499, 0.25, 0.4533], ["O", "8d", 0.1291, 0.0793, 0.3211]]}}, "values": {"volume_Å3_per_atom": 10.91, "density_g_per_cm3": 2.7, "formation_energy_eV_per_atom": -0.944, "band_gap_eV": 6.31, "least_direct_gap_eV": 6.38, "magnetic_order": "none"}, "measured": ["Measured at an unlisted temperature: a = 8.657 Å, b = 6.913 Å and c = 4.832 Å (Wickleder, Zeitschrift für anorganische und allgemeine Chemie 629, 1466, 2003; COD 1536552). The relaxed volume is 9.5% smaller. In the measured cell, the relaxed fractional coordinates put every atom within 0.11 Å of its measured place."], "notes_on_the_results": {"notes": ["Relaxed LiClO₄: space group Pnma, 24 atoms in the primitive cell, 10.91 Å³ per atom, 2.70 g/cm³", "Neighbours: Li has 6 O (2 at 1.94, 2 at 2.06 and 2 at 2.28 Å) [LiO₆ octahedron, uneven bonds, angles 77 to 103°]. Cl has 4 O (2 at 1.43, 1 at 1.44 and 1 at 1.46 Å). O1 has 1 Cl at 1.44 Å and 2 Li at 2.28 Å. O2 has 1 Cl at 1.46 Å and 2 Li at 2.06 Å. O3 has 1 Cl at 1.43 Å and 1 Li at 1.94 Å. The shortest Li–Li distance is 3.27 Å.", "Formation energy: −0.944 eV per atom, from bcc Li (space group Im-3m), Cl₂ molecules and O₂ molecules.", "Magnetism: no moments survive from a start with parallel spins.", "Band gap (LDA): 6.31 eV, indirect, from the zone-boundary point k = (0, 0.5, 0) to Γ. The least direct gap is 6.38 eV, at Γ. Here k is in the reciprocal axes of the conventional cell."]}, "run_times": {"this_calculation": ["The learned potential PET-MAD, first guess at the structure, which DFT may not use (24 atoms): 15 s on 4 vCPUs (AMD EPYC).", "LDA single point, 2 runs (24 atoms): 21 s (36 k-points, spin-polarised) and 29 s (144 k-points) on 4 vCPUs (Intel Xeon).", "LDA relaxation (24 atoms, 36 k-points, 7 steps): 23 s on 4 vCPUs (Intel Xeon).", "LDA single point with band energies (24 atoms, 36 k-points, bands at 72 k-points): 22 s on 16 vCPUs (AMD EPYC).", "LDA single point with band energies (24 atoms, 36 k-points, bands at 15 k-points): 11 s on 4 vCPUs (Intel Xeon).", "Together these used 12 vCPU-minutes."]}}